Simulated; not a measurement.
{"formula": "ZnAl2S4", "space_group": "Fd-3m", "property": "point defect", "of": {"defect": "S on Zn's site"}, "method": {"name": "HSE06 supercell at one k-point, with the atoms held where r²SCAN left them after a search in PBEsol, and corrected for its size", "program": "VASP 6.6.1, with our DFT code for the band gap and the permittivities, and pydefect 0.10.1 for the correction", "known_error": "This sort of defect wasn't checked systematically, but donors' levels deeper than 0.1 eV were 0.3 eV from measured ones on average, and anion vacancies' 0.5 eV."}, "notes": ["Only the nearest neighbours are listed, so longer bonds may be left out.", "The remaining notes are on the crystal's structure and ground state.", "The gap in r²SCAN is typically 20 to 30% too narrow, by our tests."], "caution": "Some of these results are doubtful; see the notes after them.", "values": {"host_band_gap_eV": 3.43, "stable_charges": [2, 1, 0, -1, -2], "transition_levels": [{"charges": "+2/+1", "above_valence_band_eV": 0.6, "below_conduction_band_eV": 2.83}, {"charges": "+1/0", "above_valence_band_eV": 0.68, "below_conduction_band_eV": 2.75}, {"charges": "0/-1", "above_valence_band_eV": 2.09, "below_conduction_band_eV": 1.35}, {"charges": "-1/-2", "above_valence_band_eV": 2.44, "below_conduction_band_eV": 0.99}]}, "structure": {"origin_choice": 2, "cell": {"a": 10.017}, "sites": [["Zn", "8a", 0.125, 0.125, 0.125], ["Al", "16d", 0.5, 0.5, 0.5], ["S", "32e", 0.2593, 0.2593, 0.2593]], "relaxed_in": "r²SCAN", "starting_structure": "a measured one from the Crystallography Open Database"}, "ground_state": {"method": "r²SCAN", "program": "our DFT code", "energy_above_hull_meV_per_atom": 0, "magnetic_order": "none"}, "notes_on_the_results": {"notes": ["Charges from +4 to −2 were calculated, in a supercell of 56 atoms whose images lie 10.0 Å apart. There, at one mean-value k-point, away from Γ, VASP relaxed 24 defect structures with PBEsol, and then, with r²SCAN, the best at each charge that the defect held. A relaxation stops, often at its first step in the second functional, once it is predicted to gain under 4 meV more in the first or 8 meV in the second, and that gain is counted. One that runs out of steps may have up to 50 meV left. The size correction (after Kumagai and Oba) uses a static permittivity of 10.6.", "VASP then ran HSE06 on five of the defect's structures and on the perfect cell, with the atoms held. Those are the states that were stable in r²SCAN or might become so, and the hybrid hasn't tested any other charge. The valence-band top is the perfect cell's highest level, moved by r²SCAN's step from its k-point to the true top, and the gap of 3.4 eV is HSE06's by our DFT code.", "As the Fermi level rises through the gap, the defect's charge goes from +2 to +1, then 0, then −1, then −2. (+2/+1) lies 0.60 eV above the valence-band top and 2.83 eV below the conduction-band bottom. (+1/0) lies 0.68 eV above the valence-band top and 2.75 eV below the conduction-band bottom. (0/−1) lies 2.09 eV above the valence-band top and 1.35 eV below the conduction-band bottom. (−1/−2) lies 2.44 eV above the valence-band top and 0.99 eV below the conduction-band bottom.", "Counting from the valence-band top, the study from r²SCAN's energies, in the same gap, has (+2/+1) at 0.66 eV; (+1/0) at 0.88 eV; (0/−1) at 2.09 eV; (−1/−2) at 2.56 eV.", "At a charge of +2, it has 4 S at 2.01 to 2.50 Å, where Zn had 4 S at 2.33 Å. At a charge of +1, with one unpaired electron and 57% of the atoms' spin on two S, it has 3 S at 2.28 Å, where Zn had 4 S at 2.33 Å (of which 1 S is now 3.10 Å away), and lies 0.7 Å off the site. At a charge of 0, it has 3 S at 2.29 Å, where Zn had 4 S at 2.33 Å (of which 1 S is now 3.17 Å away), and lies 0.8 Å off the site. At a charge of −1, with one unpaired electron and 63% of the atoms' spin on one S, it has 2 S at 2.19 to 2.23 Å, where Zn had 4 S at 2.33 Å (of which 2 S are now 2.88 to 3.14 Å away), and lies 0.9 Å off the site. At a charge of −2, it has 2 S at 2.18 to 2.22 Å, where Zn had 4 S at 2.33 Å (of which 2 S are now 3.16 to 3.20 Å away), and lies 1.1 Å off the site.", "At a charge of +2, HSE06 leaves a force of 0.8 eV/Å, net of any in the perfect cell, on an atom, so that state might gain up to some tenths of an eV by relaxing.", "The charge +1 is stable by only 0.04 eV, which is within this method's error, so it may not be stable at all. HSE06 often makes so wide a gap too narrow, by a few tenths of an eV or, in the widest, by over 2 eV, so levels may lie further from one edge or both than is given, and one just inside the true gap may be missed."]}, "run_times": {"this_property": ["Our DFT code, r²SCAN single point (14 atoms, 4×4×4 k-mesh): 5 s on 4 vCPUs (Intel Xeon).", "Our DFT code, HSE06 single point with band energies (14 atoms, 4×4×4 k-mesh, bands at 1 k-point): 45 s on 16 vCPUs (Intel Xeon).", "Our DFT code, r²SCAN single point with band energies (14 atoms, 4×4×4 k-mesh, bands at 4 k-points): 5 s on 4 vCPUs (Intel Xeon).", "Our DFT code, r²SCAN DFPT Γ-point phonons, permittivity and Born charges with their ground state (14 atoms, 4×4×4 k-mesh, further k-points of its own for the field's response): 23 s on 16 vCPUs (Intel Xeon).", "pydefect, finite-size charge corrections, 27 runs: 2 to 3 s each on 4 vCPUs, summing to 64 s.", "Its runs, timed or not, include those on the perfect crystal, and the semilocal search for the defect's structures."]}}